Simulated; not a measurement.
{"formula": "Mn3Ir", "space_group": "P4/mmm", "property": "relaxed structure and ground state", "method": {"name": "B3LYP", "program": "dft", "in_general": "The crystal is relaxed with density functional theory in a plane-wave PAW code, using B3LYP, a hybrid functional that was fitted to molecules, with a fifth of exact exchange, with spin. DFT starts from a learned potential's guess (PET-MAD or PET-OMat) where that lies near the starting structure, and from the starting structure too where the guess goes far. A few collinear magnetic orders are tried wherever a moment survives, and the relaxation keeps the starting symmetry unless such an order lowers it. All this is at 0 K, for perfectly ordered crystals, without zero-point energy, spin–orbit coupling, a Hubbard U or long-range dispersion forces. Here r²SCAN relaxes each crystal first and searches its magnetic orders. B3LYP then relaxes it again on a coarser k-mesh, and its energy is corrected to the usual mesh by the change that r²SCAN shows between the two. In HSE06, where we tested it, that leaves an error of about 2 meV per atom in an insulator, and up to 20 in a metal. Where both functionals give a crystal no moments and a gap of over 0.15 eV, and r²SCAN shows that the coarser mesh displaces its structure, that is corrected in the same way.", "caveats": ["In a magnetic alloy or element, B3LYP has several states of the d orbitals, and one of lower symmetry may lie below this one. In our tests in HSE06 one did in four of eight such metals, by 0.04 to 0.21 eV per atom. Opposed spins can themselves lower the symmetry and reach such a state, so the difference between the two orders may be off by as much."]}, "notes": ["In a magnetic alloy or element, B3LYP has several states of the d orbitals, and one of lower symmetry may lie below this one. In our tests in HSE06 one did in four of eight such metals, by 0.04 to 0.21 eV per atom. Opposed spins can themselves lower the symmetry and reach such a state, so the difference between the two orders may be off by as much.", "B3LYP began from r²SCAN's result, and ran on a coarser k-mesh. Its energy is corrected to the usual mesh by the change that r²SCAN shows between the two, which in a metal leaves it uncertain by 5 to 20 meV per atom."], "structure": {"cell": {"a": 3.998, "c": 3.813}, "sites": [["Mn", "1a", 0, 0, 0], ["Mn", "2e", 0, 0.5, 0.5], ["Ir", "1c", 0.5, 0.5, 0]], "relaxed_in": "B3LYP", "starting_structure": "a calculated one from the Alexandria database", "before_relaxation": {"space_group": "Pm-3m", "cell": {"a": 3.694}, "sites": [["Mn", "3c", 0, 0.5, 0.5], ["Ir", "1a", 0, 0, 0]]}}, "values": {"volume_Å3_per_atom": 15.24, "density_g_per_cm3": 9.73, "formation_energy_eV_per_atom": -0.396, "band_gap_eV": 0.0, "magnetic_order": "ferrimagnetic", "net_spin_moment_μB_per_formula_unit": 4.08, "largest_atomic_spin_moment_μB": 4.17}, "notes_on_the_results": {"notes": ["Relaxed Mn₃Ir: space group P4/mmm, 4 atoms in the primitive cell, 15.24 Å³ per atom, 9.73 g/cm³", "The crystal began in space group Pm-3m with 4 atoms in the primitive cell, and lost some of that symmetry.", "Neighbours: Mn1 has 8 Mn at 2.76 Å and 4 Ir at 2.83 Å [cuboctahedron]. Mn2 has 8 Mn (4 at 2.76 and 4 at 2.83 Å) and 4 Ir at 2.76 Å [cuboctahedron]. Ir has 12 Mn (8 at 2.76 and 4 at 2.83 Å) [cuboctahedron]. The shortest Ir–Ir distance is 3.81 Å.", "Formation energy: −0.396 eV per atom, from antiferromagnetic δ-Mn (space group Im-3m, not its usual form) and fcc Ir (space group Fm-3m).", "Magnetism: ferrimagnetic, with a net moment of 4.08 μB per formula unit (μ₀M = 0.779 T). Spins are opposed in all of the Mn1–Mn2 pairs at 2.76 Å and in none of the Mn2–Mn2 pairs at 2.83 Å. The moments within atomic spheres, whose radii are about 0.4 of each atom's shortest bond and so grow with it, are Mn2 4.04, Mn1 −4.17, Ir 0.16 μB. r²SCAN searched the magnetic orders from six collinear starts, and its best with opposed spins was then relaxed in B3LYP, as were parallel spins. In B3LYP it lies 245 meV per Mn below them, give or take 27 on these k-meshes. In r²SCAN itself, the best order with opposed spins lies 399 meV per Mn below parallel spins.", "r²SCAN had relaxed the crystal to 13.89 Å³ per atom.", "Band gap (B3LYP): none, so it is a metal."]}, "run_times": {"this_calculation": ["r²SCAN single point, 14 runs (spin-polarised): from 4 s (4 atoms, 9×9×9 k-mesh, light settings) to 29 s (8 atoms, 432 k-points, light settings) on 4 vCPUs, summing to 2.5 min.", "r²SCAN relaxation, 3 runs (4 atoms, 686 k-points, spin-polarised): from 4 s (2 steps) to 10 s (6 steps) on 4 vCPUs (AMD EPYC), summing to 21 s.", "r²SCAN relaxation, 4 runs (spin-polarised): from 5 s (8 atoms, 294 k-points, 6 steps) to 18 s (4 atoms, 3,718 k-points, 4 steps) on 16 vCPUs, summing to 36 s.", "r²SCAN single point (4 atoms, 9×9×9 k-mesh, spin-polarised, light settings): 4 s on 4 vCPUs (AMD EPYC).", "B3LYP single point, 4 runs (4 atoms, 500 k-points, spin-polarised): 56 s to 5.5 min each on 16 vCPUs (AMD EPYC), summing to 11 min.", "B3LYP relaxation, 2 runs (4 atoms, 500 k-points, spin-polarised): 4.6 min (5 steps) and 12 min (7 steps) on 16 vCPUs (AMD EPYC).", "Together these used 7.6 vCPU-hours."]}}